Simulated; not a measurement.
{"defect": "a dangling bond on Ga, backed by two As and one O", "passivant": "Cl", "place": "0.4 Å into the In₀.₅Ga₀.₅As from interface 1, the upper cation-terminated (001) face of In₀.₅Ga₀.₅As under Al₂O₃", "stack": "Al₂O₃ on cation-terminated In₀.₅Ga₀.₅As(001)", "series": ["one dangling bond's passivants (at H114, a dangling bond on Ga, backed by two As and one O) in a stack of Al₂O₃ on cation-terminated In₀.₅Ga₀.₅As(001), by the passivant", "Cl on the dangling bonds in a stack of Al₂O₃ on cation-terminated In₀.₅Ga₀.₅As(001)"], "model": "The clean cell has 262 atoms and is 11.8 × 11.7 Å in the plane. It repeats 19 Å of In₀.₅Ga₀.₅As and 13 Å of amorphous Al₂O₃, with no vacuum. The cell is a periodic stack of 19 Å of In₀.₅Ga₀.₅As(001), at its own r²SCAN lattice in the plane, and 13 Å of amorphous Al₂O₃, of about 3.2 g/cm³. The alloy is ordered, with In and Ga in alternate planes that are normal to the interface. The channel's two faces have 19 In–O, 14 Ga–O and 2 Ga–H bonds. The film has just enough oxygen to close every shell. The learned potentials NEP89 and PET-MAD melted the film and cooled it over about 140 ps, with restraints that kept the faces' chosen bonds, the layers and a small dipole, and kept it from crystallising. It was chosen from several such quenches for a clean gap and a weak field in the channel, in r²SCAN. r²SCAN made and undid 12 defects in it, to let it settle, and relaxed its atoms and its period. A real interface has many local structures, and this is only one model. The disorder of so small a cell leaves a built-in field of about 0.5 V/nm in the film, in HSE06, which shifts its levels with depth.", "method": "Plane-wave PAW DFT in our DFT code, with waves that fade out about a cutoff of 510 eV and end at 561, the one k-point (¼, ¼, ¼) and 0.01 eV of Gaussian smearing. The meta-GGA r²SCAN and the screened hybrid HSE06 each relaxed all the atoms, at a fixed lattice. The learned potential PET-MAD, which knows no charge, relaxed 10 starts of the bare defect and 40 with the passivant, and proposed their forms. Rough neutral single points, and then the relaxed states' orbitals, suggested which charges could be stable with the Fermi level between about -1.6 and 2.5 eV on HSE06's scale below. No charge past ±4 was tried, nor past ±2 in a cell that differs from the clean one only by an O atom or an added H. r²SCAN relaxed the likeliest forms, and any that were built by rule, with the charge +1, 0 or −1 when bare and +2, +1 or 0 with the passivant. In each charge that the passivated one held, it also relaxed any new form among the lowest two that another learned potential found from those forms and 32 or more distortions. For the passivated defect that search had two rounds, whose starts and forms are counted together, repeats included. The second had more and other distortions, and handed up to twice as many forms to r²SCAN. HSE06 relaxed the lowest of them, and further starts. Each charge's lowest state was then solved again with a free spin and a search for lower electronic states. A charge counts only if it stays at the defect, and its periodic images are removed by this study's own solution of Komsa and Pasquarello's model for layered dielectrics. The single points are only of the charges that HSE06 holds. So small a cell can't show a shallow level. A layer's band edges are calculated apart, in the same functional on a k-mesh, and lined up by the potential at its inner atoms. They are the bulk material's, and lack a thin layer's confinement, though a monolayer's are those of the lone sheet. A crystal's have r²SCAN's shift from spin–orbit coupling, which nothing else has, and a glass's lie in the tails of its bands. No energy has vibrations or temperature.", "known_errors": "Against 10 measured activation energies of H₂'s reaction with dangling bonds and of the H's loss, with zero-point terms, HSE06 was 0.35 eV off on average (16% of their size). That missed our marks, but beat predicting no change between like cases. The others' mean misses were: HISS 0.36 eV (17%), r²SCAN 0.39 eV (18%). At the Si and Ge of a channel, its barriers counted from H₂ in the gas were on average 0.33 eV too low (21%), and its energies to free an H atom 0.48 eV too high (18%). Some of the measured barriers count from H₂ dissolved in the oxide, which could move that first error by 0.1 eV (6%) either way. Those are all in Si, SiGe, SiC or SiO₂, and no other material's, passivant's or step's energy was checked. r²SCAN's anharmonic X–H stretches were on average 2.6% from 12 measured ones, some of them on free surfaces. That failed our check, as it did no better between like cases than predicting no change. Against 10 measured levels of dangling bonds at Si and SiC under SiO₂, HSE06 was 0.58 eV off on average (28% of the gap). That failed our check, as it did no better between like cases than predicting no change. On Si its +1/0 levels were on average 0.31 eV too low (28%), and its 0/−1 levels 0.13 eV too high (12%). On SiC those of a C adatom over a second-layer C, which may not be the measured centre, were 2.01 eV too high (62%). Against 46 measured levels of main-group defects in bulk crystals, placed in the middle of such stacks' channels, HSE06 gave a value for 43, and was 0.13 eV off on average (7% of the gap). That missed our marks, but beat predicting no change between like cases. Against 24 measured levels of transition metals placed likewise, HSE06 was 0.18 eV off on average (13% of the gap). That passed our check. Against 9 measured levels in insulators, which are less surely assigned, HSE06 gave a value for 7, and was 0.54 eV off on average (8% of the insulator's calculated gap), mostly too low. That missed our marks, but beat predicting no change between like cases. Against 36 measured valence offsets at insulators, HSE06 was 0.73 eV off on average (36% of their size), mostly too low. That missed our marks, but beat predicting no change between like cases. HSE06's isotropic hyperfine couplings were a median of 22% from 9 measured ones. That missed our marks, but beat predicting no change between like cases. This stack's HSE06 barrier for holes from In₀.₅Ga₀.₅As into amorphous Al₂O₃, as a mean over its interfaces, is 0.50 eV (19%) under one laboratory's measurement. This stack's HSE06 barrier for electrons from the valence edge of In₀.₅Ga₀.₅As into amorphous Al₂O₃, as a mean over its interfaces, is 0.08 eV (2%) under the median of 2 laboratories' measurements. A 4×4 k-mesh moved r²SCAN's formation energies of seven defects by up to 0.03 eV (about 1%) in a stack on Si that is 12 Å wide, and a Si vacancy's by 0.18 eV (about 5%) in one of 11 Å. The search for forms had one round unless the method says two, and it can miss a lower one, above all in a glass. After one round, a harder search put some charge over 0.1 eV lower in r²SCAN in 18 of 70 random defects, by 0.55 eV on average (19% of those formation energies) and up to 1.3. After two, a third round did so in 8 of 50 others, by 0.47 eV on average (23% of those formation energies) and up to 1.0. A state with fewer than two unpaired electrons had our DFT code's light search for lower electronic states, and its standard one lowered none of 180 such states. In 139 defects, VASP's r²SCAN levels on the same structures differed by 0.02 eV on average (0.8% of the first layer's HSE06 gap). In 73 cases drawn at random, a wider search from another seed found a passivated form over 0.1 eV lower in r²SCAN for 21, by up to 3.44 eV (74% of its binding energy). In 69 cases, VASP's r²SCAN binding energy on the same structures differed by 0.03 eV on average (0.5%).", "notes": ["The stack was built round an H atom at this site, so a larger passivant may have less room than one that was there as the insulator grew.", "In each charge the search preferred forms in which the passivant stays as a cap on that atom. One with other bonds can be lower.", "Bare: At a level outside the gap of In₀.₅Ga₀.₅As, one of the two charges would in time give its carrier to those bands. It stays at the defect here, since this thin cell's gap is wider or its own atoms hold it.", "With the passivant: Other charges were tried only in r²SCAN, which gave none that HSE06 took up. This cell can't show a shallow level."], "conventions": "Edges, levels and orbitals count from each functional's own valence edge of In₀.₅Ga₀.₅As, where that layer comes nearest to the bare defect. A built-in field makes that edge vary with depth, which moves any energy that changes the charge. A binding energy is what it takes to remove the passivant, and a reaction energy is negative where passivation gives energy off. An energy at an edge or at mid-gap has the Fermi level there in In₀.₅Ga₀.₅As, and each defect in its lowest held charge. Atoms keep their numbers in the clean stack, added ones follow those, and z runs across the layers. Each near atom is at its periodic image nearest the defect, so a bond may cross the cell's edge. An IAO charge is an atom's charge in our DFT code's intrinsic atomic orbitals.", "band_edges_eV": {"HSE06": {"In₀.₅Ga₀.₅As": {"valence": 0.0, "conduction": 0.52}, "amorphous Al₂O₃": {"valence": -2.36, "conduction": 3.07}}, "HISS": {"In₀.₅Ga₀.₅As": {"valence": 0.0, "conduction": 0.84}, "amorphous Al₂O₃": {"valence": -2.87, "conduction": 3.64}}, "TASK": {"In₀.₅Ga₀.₅As": {"valence": 0.0, "conduction": 0.83}, "amorphous Al₂O₃": {"valence": -1.9, "conduction": 4.22}}, "r²SCAN": {"In₀.₅Ga₀.₅As": {"valence": 0.0, "conduction": 0.19}, "amorphous Al₂O₃": {"valence": -1.74, "conduction": 2.63}}, "G₀W₀ from HSE06, in the bulk crystal, on HSE06's scale, with no like correction to the defect's levels": {"known_error": "G₀W₀'s edges aren't shown to be better than the hybrids'. It has no vertex terms or vibrations, its gap of Si is 1.41 eV, or 26% over the 1.12 measured at room temperature, and a start from r²SCAN made seven crystals' gaps 6 to 15% narrower.", "In₀.₅Ga₀.₅As": {"valence": -0.53, "conduction": 0.14}}}, "binding_energy_eV": {"against a free Cl atom": {"with both in charge 0": {"HSE06": 3.9, "HISS": 3.99, "r²SCAN": 4.09}, "at the valence edge": {"HSE06": 3.06, "HISS": 2.98, "r²SCAN": 3.53}, "at mid-gap": {"HSE06": 3.32, "HISS": 3.4, "r²SCAN": 3.63}, "at the conduction edge": {"HSE06": 3.58, "HISS": 3.82, "r²SCAN": 3.72}}}, "reaction_energy_at_mid-gap_eV": {"exchanging atoms with Cl₂ molecules": {"HSE06": -2.01, "HISS": -2.19, "r²SCAN": -2.33}, "from HCl, giving off 1/2 H₂": {"HSE06": -1.03, "HISS": -1.18, "r²SCAN": -1.36}}, "effect on the gap of In₀.₅Ga₀.₅As": {"bare, it has the charge +1 across the gap, as a fixed charge or an ionised donor; with the passivant, it is neutral across the gap": ["HSE06", "HISS", "r²SCAN"]}, "lowest_held_charges_as_the_Fermi_level_rises_through_that_gap": {"bare": {"HSE06": ["+1"], "HISS": ["+1"], "TASK": ["+1", "0"], "r²SCAN": ["+1"]}, "passivated": {"HSE06": ["0"], "HISS": ["0"], "r²SCAN": ["0"]}}, "charge_transition_levels_eV": {"bare": {"+1/0": {"HSE06": 0.85, "HISS": 1.01, "TASK": 0.64, "r²SCAN": 0.56}, "0/−1": {"HSE06": 0.95, "HISS": 1.18, "TASK": 0.98, "r²SCAN": 0.73}}, "passivated": "No deep level was found."}, "agreement_of_the_functionals": {"spread_of_the_binding_energy_at_mid-gap": "0.31 eV, or 9% of HSE06's binding energy", "all_give_the_reaction_with_the_elements_one_sign": true, "all_give_one_effect_on_the_gap": true}, "bare_at_mid-gap_in_HSE06": [{"charge": "+1", "net_spin_moment_mu_B": 0, "atoms": [{"atom": "Ga102", "bonds_angstrom": {"O108": 1.83, "As94": 2.405, "As93": 2.49}, "bond_angles_degrees": [114.0, 115.5, 127.2], "iao_charge": 0.63, "iao_charge_in_the_clean_stack": 0.43}], "largest_move_of_a_host_atom_angstrom": {"within 5 Å": 0.49, "beyond": 0.04}, "included_correction_for_periodic_images_eV": 0.05}], "passivated_in_HSE06": [{"charge": "0", "net_spin_moment_mu_B": 0, "atoms": [{"atom": "Cl263", "bonds_angstrom": {"Ga102": 2.259}, "iao_charge": -0.26}, {"atom": "Ga102", "bonds_angstrom": {"O108": 1.89, "Cl263": 2.259, "As94": 2.45, "As93": 2.527}, "bond_angles_degrees": [90.2, 106.0, 111.2, 111.4, 113.3, 124.1], "iao_charge": 0.56, "iao_charge_in_the_clean_stack": 0.43}], "new_bonds_angstrom": {"Ga102–Cl263": 2.26}, "largest_move_of_a_host_atom_angstrom": {"within 5 Å": 0.22, "beyond": 0.07}, "included_correction_for_periodic_images_eV": 0.0, "near_atoms_angstrom": {"Ga102": [-0.49, -0.83, -0.59], "Cl263": [0.49, 0.83, 0.59], "O108": [-1.35, -2.11, 0.49], "As93": [-1.7, 0.88, -2.0], "As94": [1.16, -2.06, -1.92], "O182": [-0.61, -0.61, 3.1], "Al241": [-1.16, -2.2, 2.33], "O231": [2.3, -1.18, 2.39], "Al147": [1.13, -0.39, 3.5], "O111": [3.5, 0.96, 1.38], "In99": [3.04, 2.49, -0.09], "O115": [-3.1, 2.13, 1.37], "Al145": [3.84, -0.72, 1.67], "As96": [1.16, 3.78, -1.77], "O155": [1.81, 1.22, 3.82], "In101": [-3.13, -3.28, -0.14], "Al202": [3.16, 1.84, 2.85], "O184": [2.61, 3.27, 2.06], "Ga86": [-0.25, -3.36, -3.52]}}], "higher_forms_with_the_passivant": {"charge 0": {"r²SCAN": [{"eV_higher": 0.1, "net_spin_moment_mu_B": 0, "new_bonds_angstrom": {"In99–O137": 2.23, "Ga102–Cl263": 2.23, "Al143–O184": 2.02}, "broken_bonds_angstrom": {"As96–In99": 3.68, "In99–O184": 2.98}}]}}, "charges_tried_and_not_held_with_the_passivant": {"r²SCAN": {"+2": "a hole lay in the stack's own filled states, wholly or in part", "+1": "a hole lay in the stack's own filled states, wholly or in part"}}, "run_times": ["r²SCAN relaxation in our DFT code, 15 runs (261 to 262 atoms): 158 to 1,414 s each on 16 vCPUs (AMD EPYC, AMD EPYC 9755, Intel Xeon, Intel Xeon 6975P-C).", "search of the defect's forms with the learned potential PET-MAD, 3 runs (261 to 262 atoms): 201 to 257 s each on 16 vCPUs (AMD EPYC).", "r²SCAN single point with a search for lower states in our DFT code, 5 runs (261 to 262 atoms): 114 to 294 s each on 32 vCPUs (AMD EPYC, AMD EPYC 9755).", "r²SCAN rough single points on the proposed forms in our DFT code, 5 runs (261 to 262 atoms): 51 to 295 s each on 16 vCPUs (AMD EPYC, Intel Xeon, Intel Xeon 6975P-C).", "HSE06 relaxation in our DFT code, 6 runs (261 to 262 atoms): 266 to 759 s each on 32 vCPUs (AMD EPYC, Intel Xeon).", "HSE06 single point with a search for lower states in our DFT code, 4 runs (261 to 262 atoms): 55 to 105 s each on one H200.", "HSE06 relaxation in our DFT code (261 atoms): 43 s on one H200.", "HISS single point with a search for lower states in our DFT code, 3 runs (261 atoms): 72 to 185 s each on one H200.", "HISS single point with a search for lower states in our DFT code, 2 runs (262 atoms): 73 to 74 s each on one H100.", "TASK single point with a search for lower states in our DFT code, 4 runs (261 to 262 atoms): 114 to 194 s each on 32 vCPUs (AMD EPYC).", "relaxations with a learned potential, and not DFT, 2 runs (262 atoms): 7 to 11 s each on one shared H100.", "HSE06 single point with a search for lower states in our DFT code (262 atoms): 867 s on 60 vCPUs (AMD EPYC)."]}